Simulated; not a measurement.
{"material": "amorphous SiO₂/largely crystalline HfO₂ with an oxide layer of 50% Al and 50% Hg", "family": "dipole layers between amorphous silica and largely crystalline hafnia", "design": {"dopant": "Hg", "codopant": "Al", "share": 50}, "added_cations_1e14_per_cm2": {"Al": 3.63, "Hg": 3.63}, "method": "Learned potentials made this structure. NEP89 quenched the two films, and PET-MAD relaxed them, and then, with every mass set to 25 u, melted the middle of the stack at 5000 K, held it at 3200 K for 4.5 ps, cooled it to 1400 K in 9 ps and then to 100 K, and relaxed it. r²SCAN at 500 eV (PAW, Γ point, dipole correction) then relaxed it for up to 12 steps, towards 0.12 eV/Å. Atoms tagged 0 stayed where the potentials put them, and those tagged 2 moved as one body. The undoped stacks' and crystalline oxides' values were calculated beforehand in the DFT code, with the same PAW files. A threshold shift is the vacuum step of a blank, which is the same stack with a layer of HfO₂, less this stack's.", "check_against_measurements": "This method missed its check: for six elements, differences between mean shifts were 0.32 V off, where 0.25 was allowed and predicting no change gives 0.44. That supports a large change's direction, and not its size. The other quantities are unchecked. Measured with Al alone, in other stacks: +40 mV for each 10¹⁴/cm² (Suarez-Segovia et al., IEEE Electron Device Letters), and +0.12 V for 0.56 nm of its oxide (Zheng et al., IEEE Transactions on Electron Devices, 2022). No measured shift was compared for Hg.", "limits": "There is no silicon channel, gate metal or fixed charge, and the layer was put at the interface by hand. The potentials have no explicit long-range electrostatics. PET-MAD's energies favour large dipoles more than r²SCAN's do, so it probably exaggerates differences between layers. The slab's free faces can set its gap. The melt's height is fixed by an assumed volume for each oxide, which the added thickness mostly repeats.", "note": "This is one small glass. Its step scatters from glass to glass by 0.6 to 1.2 V, depending on the layer, so only the mean of many is a prediction. A state's shares are as the DFT code divides it among the atoms, and another division would give other shares.", "zero_of_the_shifts": "The blank only adds HfO₂ to HfO₂, which should shift nothing, yet its vacuum step lies 0.26 ± 0.05 V from that of the stack with no layer, for an unknown cause. So the zero of these shifts is unsure by about that much, and those from the blank were mostly more negative than the measured ones.", "threshold_shift_of_all_cells_V": {"mean": -0.323, "standard_error": 0.075, "cells": 103, "mean_from_the_stack_with_no_layer": -0.052}, "r2SCAN": {"vacuum_step_hafnia_less_silica_eV": -2.348, "slab_gap_eV": 2.626, "highest_filled_state_shares": {"O": 0.76, "Si": 0.01, "Hf": 0.01, "Hg": 0.2, "Al": 0.02}, "lowest_empty_state_shares": {"O": 0.51, "Si": 0.01, "Hf": 0.05, "Hg": 0.4, "Al": 0.02}, "threshold_shift_V": 0.703, "largest_force_left_eV_per_angstrom": 0.052, "dopants": {"Al": {"effective_coordination_number": 3.95, "oxygen_bond_angstrom": 1.765, "share_of_its_oxygens_on_Si": 0.27, "share_of_its_oxygens_on_Hf": 0.6}, "Hg": {"effective_coordination_number": 3.18, "oxygen_bond_angstrom": 2.197, "share_of_its_oxygens_on_Si": 0.46, "share_of_its_oxygens_on_Hf": 0.46}}, "Si_O_Si_bridges": 41, "oxygens_on_one_Si": 14, "O_O_bonds": 0}, "structure_from_the_learned_potentials": {"cell_angstrom": [10.5, 10.5, 29.0], "elements": "O O O O O O Si Si Si O O O Si O Si Si Si Si O O O O O Si O O O Si O O Si O O O Si O O O Si O O Si O O O O O Si Si O Si O O O O O Si O O Si O Si O Si Si Si O O Si O O O O Hf Hf O Hf Hf O O Hf O O O Hf O O O O O O O Hf O Hf O O O O O Hf Hf O O O Hf Hf Hf O Hf O Hf O O O Hf O Hf O O O O O Hf O O O O O Hf O O Hf O Hf O O O Hf O O Hf Hf O Hg O O O O Hg O O O Al Al Al O Hg O O Al Hg", "tags": "110011000000110100011000011101011011011011000001000010111000010101010111122221121222212121222121212221222112111121121212212111122212111111112212111111111111111111", "positions_angstrom": [[9.61, 0.712, 10.658], [3.009, 5.724, 11.015], [2.245, 6.961, 6.101], [9.739, 0.756, 5.314], [0.75, 3.651, 10.652], [7.333, 10.047, 9.98], [4.377, 3.445, 6.882], [8.325, 4.834, 6.663], [2.793, 5.748, 7.029], [3.972, 4.904, 6.25], [1.731, 2.239, 8.952], [9.006, 8.667, 5.642], [3.678, 9.495, 16.105], [3.266, 8.854, 17.572], [6.05, 4.673, 8.89], [8.091, 0.461, 11.089], [5.438, 9.182, 6.719], [8.047, 7.608, 6.439], [8.058, 1.578, 7.085], [3.357, 2.943, 11.115], [4.05, 8.003, 10.582], [2.16, 9.079, 7.852], [0.265, 2.458, 6.891], [9.608, 6.411, 8.674], [4.755, 3.789, 8.443], [7.063, 4.137, 10.009], [3.2, 9.68, 12.548], [0.453, 10.477, 11.153], [3.973, 8.956, 6.043], [8.949, 3.986, 11.832], [6.451, 1.424, 6.963], [7.343, 1.889, 11.028], [4.711, 2.757, 15.274], [10.213, 9.863, 7.521], [10.271, 4.759, 11.246], [0.686, 5.429, 12.408], [1.187, 9.284, 5.444], [5.42, 5.971, 9.642], [5.515, 1.384, 15.545], [9.506, 5.06, 7.775], [9.692, 5.889, 10.211], [2.326, 5.688, 12.523], [5.422, 9.258, 8.362], [1.712, 4.614, 7.501], [3.032, 2.526, 6.769], [6.487, 8.022, 6.312], [5.645, 2.652, 6.251], [3.914, 6.541, 9.898], [9.346, 2.083, 6.225], [3.34, 6.514, 8.342], [2.411, 8.58, 6.316], [6.914, 4.845, 7.509], [5.706, 8.848, 12.587], [8.411, 7.38, 8.048], [0.772, 9.405, 9.993], [8.048, 10.405, 12.562], [1.913, 2.516, 10.537], [0.404, 7.352, 8.445], [8.251, 6.157, 5.726], [1.647, 2.975, 7.523], [6.047, 0.08, 6.159], [4.438, 9.178, 11.635], [5.942, 1.275, 8.496], [7.46, 3.442, 11.394], [10.173, 9.781, 5.9], [5.871, 10.412, 9.388], [8.738, 3.546, 5.741], [4.836, 10.471, 10.65], [0.667, 8.96, 8.465], [6.504, 3.642, 12.708], [0.372, 9.692, 12.556], [5.74, 0.786, 14.015], [2.356, 7.156, 13.176], [1.923, 4.494, 22.153], [8.92, 4.488, 22.159], [0.171, 0.353, 21.862], [0.176, 7.078, 23.255], [8.949, 5.624, 18.352], [5.721, 7.36, 18.875], [7.174, 5.603, 21.875], [7.19, 8.705, 19.452], [7.174, 0.354, 21.869], [5.425, 5.934, 23.686], [0.155, 3.074, 21.671], [3.672, 1.825, 23.254], [8.608, 7.209, 19.492], [1.921, 0.685, 23.672], [9.566, 0.47, 16.436], [5.42, 3.122, 23.639], [0.464, 6.504, 18.814], [1.931, 8.378, 23.618], [3.69, 8.327, 21.666], [0.167, 1.826, 23.254], [1.894, 4.143, 20.061], [3.681, 7.08, 23.254], [8.44, 1.911, 18.765], [8.927, 8.375, 23.632], [7.082, 4.71, 18.168], [1.927, 5.938, 23.678], [1.914, 3.124, 23.621], [5.426, 9.739, 22.15], [3.851, 8.41, 19.52], [8.923, 0.68, 23.679], [3.676, 0.354, 21.86], [5.431, 8.376, 23.629], [7.015, 3.089, 19.533], [1.788, 7.147, 17.478], [5.426, 4.489, 22.162], [1.719, 5.632, 16.229], [3.443, 4.24, 15.554], [10.324, 4.07, 17.786], [3.634, 2.87, 19.468], [5.418, 0.679, 23.677], [8.986, 9.654, 20.076], [1.801, 1.838, 18.934], [7.17, 1.826, 23.261], [3.265, 6.587, 18.77], [8.922, 9.739, 22.152], [1.737, 3.036, 15.845], [8.929, 5.932, 23.683], [3.68, 3.075, 21.673], [8.839, 6.872, 16.725], [3.678, 5.602, 21.87], [1.755, 8.903, 13.668], [4.233, 8.355, 15.149], [5.25, 4.406, 20.016], [5.409, 1.949, 19.306], [8.914, 3.123, 23.637], [7.168, 3.072, 21.676], [1.924, 9.743, 22.146], [7.716, 9.64, 17.751], [0.172, 5.6, 21.869], [5.079, 5.522, 18.196], [1.927, 9.086, 19.974], [10.477, 8.386, 19.58], [8.985, 4.262, 20.025], [0.378, 8.742, 17.606], [7.603, 9.213, 14.987], [0.324, 3.114, 19.525], [4.753, 5.651, 16.241], [0.17, 8.325, 21.669], [7.178, 7.079, 23.261], [9.154, 8.986, 16.18], [7.18, 8.324, 21.671], [7.846, 4.004, 14.264], [3.034, 4.718, 13.638], [5.415, 9.603, 20.035], [2.21, 9.902, 15.45], [1.539, 1.15, 11.31], [1.199, 1.041, 16.823], [3.774, 3.907, 17.817], [7.742, 6.328, 14.174], [6.889, 1.623, 16.347], [9.275, 6.463, 14.996], [6.788, 9.855, 13.561], [0.556, 4.257, 16.184], [4.57, 0.319, 16.371], [5.955, 7.213, 14.736], [10.352, 7.907, 14.866], [9.733, 4.743, 15.146], [8.1, 0.885, 17.378], [4.526, 1.969, 12.489]]}, "structure_after_r2SCAN": {"cell_angstrom": [10.5, 10.5, 29.0], "elements": "O O O O O O Si Si Si O O O Si O Si Si Si Si O O O O O Si O O O Si O O Si O O O Si O O O Si O O Si O O O O O Si Si O Si O O O O O Si O O Si O Si O Si Si Si O O Si O O O O Hf Hf O Hf Hf O O Hf O O O Hf O O O O O O O Hf O Hf O O O O O Hf Hf O O O Hf Hf Hf O Hf O Hf O O O Hf O Hf O O O O O Hf O O O O O Hf O O Hf O Hf O O O Hf O O Hf Hf O Hg O O O O Hg O O O Al Al Al O Hg O O Al Hg", "tags": "110011000000110100011000011101011011011011000001000010111000010101010111122221121222212121222121212221222112111121121212212111122212111111112212111111111111111111", "positions_angstrom": [[9.467, 0.737, 10.637], [2.895, 5.81, 10.96], [2.245, 6.961, 6.101], [9.739, 0.756, 5.314], [0.528, 3.672, 10.498], [7.212, 10.05, 10.074], [4.377, 3.445, 6.882], [8.325, 4.834, 6.663], [2.793, 5.748, 7.029], [3.972, 4.904, 6.25], [1.731, 2.239, 8.952], [9.006, 8.667, 5.642], [3.166, 9.871, 16.016], [2.705, 9.327, 17.49], [6.05, 4.673, 8.89], [7.977, 0.487, 11.149], [5.438, 9.182, 6.719], [8.047, 7.608, 6.439], [8.058, 1.578, 7.085], [3.122, 3.121, 11.152], [4.032, 8.032, 10.557], [2.16, 9.079, 7.852], [0.265, 2.458, 6.891], [9.608, 6.411, 8.674], [4.755, 3.789, 8.443], [7.092, 4.078, 9.936], [2.986, 9.804, 12.387], [0.333, 10.537, 11.119], [3.973, 8.956, 6.043], [8.825, 4.018, 11.865], [6.451, 1.424, 6.963], [7.201, 1.902, 11.16], [4.219, 2.951, 15.251], [10.213, 9.863, 7.521], [10.122, 4.77, 11.208], [0.573, 5.387, 12.351], [1.187, 9.284, 5.444], [5.394, 5.936, 9.7], [5.155, 1.66, 15.463], [9.506, 5.06, 7.775], [9.568, 5.942, 10.221], [2.159, 5.814, 12.43], [5.422, 9.258, 8.362], [1.712, 4.614, 7.501], [3.032, 2.526, 6.769], [6.487, 8.022, 6.312], [5.645, 2.652, 6.251], [3.892, 6.559, 9.886], [9.346, 2.083, 6.225], [3.34, 6.514, 8.342], [2.411, 8.58, 6.316], [6.914, 4.845, 7.509], [5.447, 9.05, 12.625], [8.411, 7.38, 8.048], [0.731, 9.471, 9.977], [7.92, 10.44, 12.633], [1.74, 2.59, 10.517], [0.404, 7.352, 8.445], [8.251, 6.157, 5.726], [1.647, 2.975, 7.523], [6.047, 0.08, 6.159], [4.262, 9.292, 11.542], [5.942, 1.275, 8.496], [7.348, 3.476, 11.39], [10.173, 9.781, 5.9], [5.806, 10.429, 9.38], [8.738, 3.546, 5.741], [4.692, 10.552, 10.563], [0.667, 8.96, 8.465], [6.292, 3.834, 12.578], [0.204, 9.763, 12.518], [5.493, 1.097, 13.928], [2.06, 7.304, 13.01], [1.36, 4.928, 22.04], [8.357, 4.922, 22.046], [-0.392, 0.787, 21.749], [-0.386, 7.512, 23.142], [8.423, 6.037, 18.261], [5.182, 7.79, 18.742], [6.612, 6.037, 21.762], [6.648, 9.11, 19.345], [6.612, 0.788, 21.756], [4.863, 6.368, 23.573], [-0.407, 3.508, 21.558], [3.11, 2.259, 23.142], [8.072, 7.616, 19.413], [1.358, 1.119, 23.559], [9.092, 0.883, 16.366], [4.857, 3.556, 23.526], [-0.067, 6.936, 18.673], [1.369, 8.812, 23.505], [3.128, 8.761, 21.553], [-0.395, 2.26, 23.141], [1.334, 4.567, 19.956], [3.118, 7.514, 23.141], [7.966, 2.345, 18.714], [8.364, 8.809, 23.519], [6.556, 5.113, 18.071], [1.364, 6.372, 23.565], [1.352, 3.558, 23.508], [4.864, 10.173, 22.037], [3.298, 8.835, 19.409], [8.36, 1.114, 23.566], [3.113, 0.788, 21.747], [4.868, 8.81, 23.516], [6.474, 3.508, 19.42], [1.251, 7.566, 17.332], [4.863, 4.923, 22.049], [1.295, 6.014, 16.137], [3.04, 4.511, 15.52], [9.82, 4.494, 17.682], [3.065, 3.295, 19.373], [4.855, 1.113, 23.564], [8.446, 10.072, 19.979], [1.272, 2.274, 18.82], [6.608, 2.26, 23.148], [2.736, 7.029, 18.608], [8.359, 10.173, 22.039], [1.252, 3.437, 15.744], [8.367, 6.366, 23.57], [3.118, 3.509, 21.56], [8.288, 7.288, 16.669], [3.116, 6.036, 21.757], [1.645, 9.069, 13.609], [3.471, 8.596, 15.071], [4.71, 4.848, 19.914], [4.858, 2.392, 19.206], [8.351, 3.557, 23.524], [6.606, 3.506, 21.563], [1.362, 10.177, 22.033], [7.257, 10.051, 17.69], [-0.39, 6.034, 21.756], [4.568, 5.946, 18.102], [1.382, 9.519, 19.886], [9.937, 8.8, 19.478], [8.443, 4.697, 19.927], [-0.12, 9.201, 17.539], [7.1, 9.475, 15.03], [-0.23, 3.511, 19.411], [4.353, 5.972, 16.133], [-0.392, 8.759, 21.556], [6.616, 7.513, 23.148], [8.723, 9.388, 16.123], [6.618, 8.758, 21.558], [7.499, 4.39, 14.146], [2.883, 4.939, 13.594], [4.865, 10.016, 19.924], [1.798, 10.422, 15.294], [1.369, 1.248, 11.323], [0.716, 1.457, 16.616], [3.247, 4.331, 17.727], [7.247, 6.702, 14.086], [6.468, 2.014, 16.306], [8.744, 6.88, 14.953], [6.513, 10.108, 13.53], [0.105, 4.687, 16.097], [4.307, 0.481, 16.225], [5.381, 7.497, 14.64], [9.942, 8.223, 14.921], [9.275, 5.185, 15.084], [7.661, 1.283, 17.343], [4.298, 2.144, 12.453]]}, "run_times": ["melt and quench of 2 cells with the learned potential PET-MAD, 64 runs (162 atoms): 2,296 to 6,358 s each on 4 vCPUs (AMD EPYC, Intel Xeon).", "r²SCAN relaxation, 126 runs (162 atoms): 115 to 1,462 s each on 16 vCPUs (AMD EPYC, Intel Xeon).", "HSE06 single point, 4 runs (162 atoms): 617 to 666 s each on 16 vCPUs (AMD EPYC)."]}